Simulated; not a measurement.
{"material": "amorphous Ta₆₉Zr₃₁ oxide", "family": "optical oxide films and glasses", "design": {"base": "Ta", "second": "Zr", "second_percent": 31, "third": null, "third_percent": 0, "fourth": null, "fourth_percent": 0}, "nominal_atomic_percent": {"O": 70.1, "Ta": 20.63, "Zr": 9.27}, "method": "One cell of this glass, which learned potentials quenched from the melt and DFT then relaxed. One cell's values scatter about the glass's. Springs kept the hot anions from pairing. So fast a quench leaves more disorder than a real glass has, and the composition may really crystallise or unmix. VASP then calculated the cells in r²SCAN+rVV10 at one k-point, without spin. A cell counts as relaxed if no force is over 0.15 eV/Å. A learned potential proposes how the ions follow a strain or a field, and directions in which it slides are pinned. That can leave one cell's modulus a fifth too high. The moduli are Voigt's averages, an upper bound. Neighbours are counted within 1.32 times the cation's usual distance to its three nearest anions, and their means are over the cations. The mean bond length averages each kind of bond's median. The formation energy is from the elements' crystals and molecules, whose runs had their own cutoff and k-meshes, with no correction. The electrons' responses are plain r²SCAN's. The spectrum is of independent electrons on a finer mesh, with the empty bands raised by HSE06's shift. Tauc's line is fitted where α is 30,000 to 200,000 per cm, and no gap is given where it ends well below the cells' lowest transitions. The index is at 633 nm, from ε∞ in a finite field, with that spectrum's dispersion.", "check_against_measurements": {"summary": "Against measurements on dense films and bulk glasses of oxides and oxynitrides, this method's mean error, and its root-mean-square error in a change, were: density 1% low and 5% (45 cases); Young's modulus 18% low and 21% (29 cases); index 1% high and 3% (34 cases); dielectric constant κ 3% low and 37% (76 cases); Tauc gap 13% low and 23% (31 cases, and 1 with no value). Over amorphous materials of all sorts, they were 1% high and 2% for 50 bond lengths, and 1% high and 13% for 53 coordination numbers. No formation energy or thermal conductivity was compared.", "properties": {"density": {"bar": "met", "least_change_taken_as_resolved": "12%"}, "Young's modulus": {"bar": "missed, with an error in a change of 21% (23% among films), against a bar of 11% and 64% for predicting no change", "least_change_taken_as_resolved": "26%"}, "refractive index": {"bar": "missed, with an error in a change of 4.1% among films, against a bar of 3.5% and 19% for predicting no change", "least_change_taken_as_resolved": "7%"}, "dielectric constant κ": {"bar": "missed, with an error in a change of 37% (45% among films), against a bar of 15% and 90% for predicting no change", "least_change_taken_as_resolved": "57%"}, "Tauc gap": {"bar": "missed, with an error in a change of 23%, against a bar of 9% and 39% for predicting no change", "least_change_taken_as_resolved": "26%"}, "mean bond length": {"bar": "missed, with an error in a change of 2.7% among films, against a bar of 2% and 22% for predicting no change", "least_change_taken_as_resolved": "4%"}, "mean coordination number": {"bar": "missed, with an error in a change of 13% (15% among films), against a bar of 10% and 69% for predicting no change", "least_change_taken_as_resolved": "17%"}}}, "known_limit": "In the comparison with measurements, five of nine films with much La or Zr had a calculated κ of 1.6 to 1.8 times the measured one, though two of LaLuO₃ had a third too little. So a rise in κ that comes from adding either may not be real.", "atoms_in_the_cell": {"O": 68, "Ta": 20, "Zr": 9}, "density_g_per_cm3": 6.705, "mean_coordination": 5.552, "mean_bond_length_angstrom": 1.993, "formation_energy_ev_per_atom": -3.186, "static_dielectric_constant": 18.593, "refractive_index": 2.074, "tauc_gap_ev": 4.966, "electronic_dielectric_constant": 4.137, "hse06_gap_between_levels_at_gamma_ev": 4.945, "failures": ["It gave no elastic constants. They came out unstable, which this method's noise can cause."], "structure_from_the_learned_potential": {"cubic_cell_side_angstrom": 11.157, "positions_angstrom": {"O": [[11.057, 10.54, 8.039], [3.734, 4.89, 9.993], [1.268, 8.104, 10.953], [1.763, 1.241, 8.36], [10.351, 4.194, 2.146], [1.851, 10.527, 10.349], [2.296, 8.656, 2.757], [10.314, 8.563, 9.723], [0.477, 3.019, 0.272], [10.46, 5.786, 9.146], [10.96, 10.058, 1.954], [7.523, 3.476, 6.612], [4.42, 7.675, 9.383], [6.109, 4.196, 0.321], [5.557, 10.326, 3.984], [1.22, 4.162, 8.611], [6.633, 0.251, 6.449], [2.878, 5.973, 1.339], [3.449, 6.126, 3.993], [6.937, 8.725, 9.397], [7.532, 7.996, 3.842], [2.033, 7.157, 8.7], [1.744, 3.15, 3.35], [9.079, 4.115, 10.891], [8.184, 1.536, 0.14], [9.095, 1.202, 7.113], [0.71, 0.564, 3.921], [5.468, 9.257, 7.271], [0.106, 7.848, 7.126], [8.226, 5.771, 2.324], [9.027, 1.2, 4.563], [3.489, 1.837, 10.112], [6.477, 2.177, 4.408], [7.15, 5.143, 8.936], [0.791, 5.518, 11.088], [5.631, 1.695, 1.111], [5.476, 6.331, 7.046], [10.391, 2.372, 9.129], [8.688, 6.759, 10.926], [10.145, 9.623, 4.708], [0.655, 1.817, 6.236], [10.165, 1.371, 2.076], [8.512, 9.34, 7.004], [4.05, 0.723, 7.443], [4.169, 2.05, 3.337], [5.404, 7.586, 2.745], [6.354, 9.575, 1.022], [3.046, 3.362, 6.027], [6.998, 5.492, 4.984], [7.774, 2.969, 2.345], [5.915, 2.383, 9.67], [3.857, 8.219, 0.615], [7.507, 0.152, 9.186], [10.514, 7.272, 1.538], [8.253, 10.51, 2.819], [8.49, 6.57, 6.892], [2.983, 0.566, 5.13], [9.858, 6.693, 4.486], [5.597, 4.659, 2.883], [2.453, 0.323, 1.813], [2.61, 6.124, 6.489], [2.85, 9.642, 8.152], [4.97, 10.689, 10.104], [6.232, 6.791, 0.14], [0.965, 5.643, 3.164], [3.68, 8.744, 5.627], [3.308, 3.419, 1.133], [0.412, 4.927, 5.835]], "Ta": [[2.367, 1.334, 3.344], [3.276, 0.126, 9.29], [4.414, 3.379, 10.799], [3.507, 7.279, 2.559], [9.238, 2.703, 1.295], [10.83, 1.176, 7.741], [7.731, 1.721, 5.81], [5.633, 8.44, 10.737], [7.103, 5.396, 6.953], [6.78, 9.454, 2.895], [10.235, 5.997, 2.842], [11.058, 3.986, 9.895], [10.514, 7.047, 10.72], [7.468, 5.288, 10.717], [5.812, 2.776, 2.752], [2.539, 1.717, 6.64], [6.519, 0.983, 10.624], [10.132, 11.047, 3.468], [6.739, 6.183, 3.338], [7.109, 9.971, 7.94]], "Zr": [[4.624, 10.433, 5.794], [2.919, 6.754, 10.534], [0.989, 9.056, 8.886], [1.518, 9.734, 1.203], [0.806, 5.881, 7.495], [1.484, 4.275, 1.575], [2.121, 4.86, 4.885], [9.691, 8.097, 5.943], [3.871, 7.616, 7.291]]}}, "structure_relaxed_by_dft": {"cubic_cell_side_angstrom": 11.104, "positions_angstrom": {"O": [[10.987, 10.479, 7.909], [3.717, 4.832, 9.974], [1.254, 8.044, 10.88], [1.734, 1.234, 8.344], [10.347, 4.147, 2.107], [1.798, 10.455, 10.269], [2.22, 8.599, 2.753], [10.25, 8.539, 9.663], [0.702, 2.994, 0.215], [10.432, 5.746, 9.099], [10.865, 10.029, 1.898], [7.494, 3.49, 6.606], [4.38, 7.643, 9.334], [6.125, 4.119, 0.37], [5.524, 10.322, 3.966], [1.205, 4.093, 8.51], [6.576, 0.268, 6.434], [2.907, 5.946, 1.33], [3.484, 6.119, 3.991], [6.907, 8.639, 9.333], [7.533, 8.008, 3.793], [2.016, 7.111, 8.636], [1.737, 3.116, 3.332], [9.074, 4.078, 10.858], [8.143, 1.466, 0.206], [9.027, 1.239, 7.094], [0.688, 0.543, 3.932], [5.42, 9.222, 7.246], [0.106, 7.811, 7.053], [8.189, 5.721, 2.26], [8.959, 1.21, 4.527], [3.46, 1.803, 10.115], [6.4, 2.257, 4.421], [7.107, 5.119, 8.932], [0.797, 5.498, 11.045], [5.606, 1.631, 1.154], [5.439, 6.304, 7.021], [10.324, 2.31, 9.176], [8.637, 6.752, 10.877], [10.07, 9.569, 4.632], [0.634, 1.876, 6.222], [10.168, 1.411, 2.055], [8.463, 9.303, 6.924], [4.028, 0.757, 7.438], [4.142, 1.976, 3.387], [5.396, 7.63, 2.713], [6.33, 9.644, 0.946], [3.081, 3.374, 5.989], [6.992, 5.527, 4.961], [7.689, 2.946, 2.386], [5.898, 2.274, 9.685], [3.821, 8.206, 0.616], [7.5, 0.109, 9.185], [10.469, 7.257, 1.532], [8.192, 10.51, 2.765], [8.485, 6.539, 6.902], [2.919, 0.549, 5.151], [9.79, 6.596, 4.461], [5.544, 4.701, 2.876], [2.447, 0.298, 1.796], [2.585, 6.089, 6.441], [2.817, 9.61, 8.057], [4.916, 10.564, 10.033], [6.179, 6.753, 0.174], [1.001, 5.627, 3.127], [3.684, 8.696, 5.548], [3.459, 3.403, 1.248], [0.401, 4.885, 5.773]], "Ta": [[2.34, 1.292, 3.34], [3.231, 0.111, 9.241], [4.438, 3.316, 10.759], [3.492, 7.275, 2.555], [9.137, 2.699, 1.315], [10.765, 1.185, 7.717], [7.664, 1.739, 5.776], [5.593, 8.411, 10.669], [7.081, 5.384, 6.939], [6.717, 9.447, 2.848], [10.206, 5.945, 2.805], [11.044, 3.936, 9.864], [10.472, 7.018, 10.662], [7.44, 5.275, 10.714], [5.713, 2.805, 2.739], [2.517, 1.752, 6.628], [6.488, 0.855, 10.654], [10.056, 11.016, 3.419], [6.724, 6.194, 3.307], [7.076, 9.924, 7.896]], "Zr": [[4.582, 10.411, 5.779], [2.897, 6.71, 10.476], [0.951, 8.999, 8.77], [1.486, 9.675, 1.173], [0.78, 5.837, 7.437], [1.567, 4.244, 1.565], [2.132, 4.842, 4.848], [9.63, 8.053, 5.865], [3.845, 7.582, 7.228]]}}, "run_times": ["melt and quench on the learned potential PET-MAD-S 1.6 (with VASP's single points, to correct its pressure), 6 runs (97 atoms): 3,259 to 3,653 s each on 4 vCPUs (Intel Xeon).", "r²SCAN+rVV10 relaxation in VASP, 6 runs (97 atoms): 296 to 1,214 s each on 16 vCPUs (AMD EPYC, Intel Xeon).", "r²SCAN response to a field in VASP, 4 runs (97 atoms): 1,213 to 2,815 s each on 16 vCPUs (AMD EPYC, Intel Xeon).", "r²SCAN+rVV10 force constants in VASP, 4 runs (97 atoms): 425 to 688 s each on 16 vCPUs (AMD EPYC).", "r²SCAN+rVV10 elastic constants in VASP, 5 runs (97 atoms): 738 to 1,542 s each on 16 vCPUs (AMD EPYC, Intel Xeon).", "HSE06 levels in VASP, 4 runs (97 atoms): 247 to 418 s each on 16 vCPUs (AMD EPYC, Intel Xeon).", "r²SCAN optical spectrum in VASP, 4 runs (97 atoms): 577 to 1,033 s each on 16 vCPUs (AMD EPYC, Intel Xeon).", "r²SCAN+rVV10 elastic constants in VASP, with no result: 1,366 s on 16 vCPUs (AMD EPYC)."]}